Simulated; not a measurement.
{"formula": "BaCa2Se3", "space_group": "P-3m1", "property": "large polarons", "method": {"name": "r²SCAN+rVV10, by Fröhlich's model and Feynman's solution of it, from the band masses, the Born charges and the vibrations at Γ, with the response to a field in r²SCAN", "program": "dft", "known_error": "In our tests on six simple semiconductors and halides, the electrons' coupling lay within 20% of the value that follows from measurements in five (listed by Devreese, arXiv:cond-mat/0004497) and was half of it in CuCl (whose measured phonon we took from memory), and holes, edges of d or f bands and compounds of Pb, Bi or Po weren't tested."}, "notes": ["Spin–orbit coupling is left out. Where an edge is made of the levels of Se, other than s levels, it can change that carrier's mass severalfold, and the other values change with the mass.", "Masses are in electron masses, at the polar phonons' energy from each band edge, and α is the Fröhlich coupling. The model leaves out short-range forces, which can trap a carrier whatever its α.", "The remaining notes are on the crystal's structure and ground state.", "The gap in r²SCAN+rVV10 is typically 20 to 30% too narrow, by our tests."], "values": {"electron_frohlich_coupling": 1.62, "electron_polaron_binding_meV": 47, "electron_polaron_mass_m_e": 0.58, "hole_frohlich_coupling": 1.78, "hole_polaron_binding_meV": 51, "hole_polaron_mass_m_e": 0.74, "mean_longitudinal_polar_phonon_meV": 28}, "structure": {"cell": {"a": 4.334, "c": 10.692}, "sites": [["Ba", "1a", 0, 0, 0], ["Ca", "2d", "1/3", "2/3", 0.3449], ["Se", "1b", 0, 0, 0.5], ["Se", "2d", "1/3", "2/3", 0.8091]], "relaxed_in": "r²SCAN+rVV10", "starting_structure": "a calculated one from the Open Quantum Materials Database"}, "ground_state": {"method": "r²SCAN+rVV10", "program": "dft", "energy_above_hull_meV_per_atom": 37, "magnetic_order": "none"}, "notes_on_the_results": {"notes": ["ε∞ is 5.10 and ε₀ is 11.5, and 1/ε∞ − 1/ε₀, as a mean over directions, is 0.109. The longitudinal polar modes that screen most lie between 24 and 31 meV.", "Electrons, at M: the conductivity mass is 0.41, and α uses ⟨√m⟩² = 0.45. Summed over the polar modes, α is 1.62, and with a mean phonon of 28 meV the length √(ħ/2mω) is 17.3 Å. The polaron is bound by 46.7 meV, and its mass is 0.58. With the band's anisotropy, the coupling is taken to add to the polaron's mass as α = 1.83 would in a round band. By direction and band, the masses run from about 0.30 to 1.3 or more, so one mass stands for them only roughly.", "Holes, at Γ: the conductivity mass is 0.51, and α uses ⟨√m⟩² = 0.54. Summed over the polar modes, α is 1.78, and with a mean phonon of 28 meV the length √(ħ/2mω) is 15.7 Å. The polaron is bound by 51.4 meV, and its mass is 0.74. With the band's anisotropy, the coupling is taken to add to the polaron's mass as α = 1.97 would in a round band."]}, "run_times": {"this_property": ["r²SCAN+rVV10 finite-difference Γ-point phonons with their ground state (6 atoms, 72 k-points): 25 s on 16 vCPUs (Intel Xeon).", "r²SCAN DFPT permittivity and Born charges with their ground state (6 atoms, 72 k-points, further k-points of its own for the field's response): 44 s on 4 vCPUs (AMD EPYC).", "r²SCAN+rVV10 single point with band energies, 2 runs (6 atoms, 81 k-points): 21 s (bands at 98 k-points) and 21 s (bands at 56 k-points) on 4 vCPUs (Intel Xeon).", "Together these used 12 vCPU-minutes."]}}